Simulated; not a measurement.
{"formula": "La3Se4", "space_group": "I-43d", "property": "sound speeds, the Debye temperature, and rough estimates of the thermal conductivity", "method": {"name": "Christoffel's equation for sound, starting from the crystal as relaxed in PBE+D3", "program": "dft", "run_in": "PBE+D3", "by_quantity": ["Debye temperature, longitudinal speed of sound, transverse speed of sound: PBE+D3, from the elastic constants"], "in_general": "The elastic constants, from strained cells in the ground state's own method, give the speeds and the Debye temperature. Cahill's model gives the conductivity of a glass, and Slack's formula a rough one for the crystal, with no scattering calculated and the anharmonicity guessed from Poisson's ratio. In our test on 51 measured crystals, with r²SCAN's elastic constants, Slack's was typically off by a factor of 2.6, either way. The ground state's own program gives the stresses. Our own scripts fit the elastic constants to them, and apply the published formulas."}, "structure": {"cell": {"a": 8.978}, "sites": [["La", "12a", 0.375, 0, 0.25], ["Se", "16c", 0.0763, 0.0763, 0.0763]], "relaxed_in": "PBE+D3", "starting_structure": "a measured one from the Crystallography Open Database"}, "values": {"longitudinal_sound_speed_of_a_polycrystal_in_km/s": 4.11, "shear_sound_speed_of_a_polycrystal_in_km/s": 2.17, "Debye_mean_of_the_sound_speeds_in_km/s": 2.43, "highest_sound_speed_in_any_direction_in_km/s": 4.2, "lowest_sound_speed_in_any_direction_in_km/s": 2.1, "acoustic_impedance_of_a_polycrystal_in_MRayl": 27.7, "Debye_temperature_from_the_elastic_constants_in_K": 245, "least_lattice_thermal_conductivity_at_300_K_by_Cahill's_model_in_W/(m_K)": 0.51, "lattice_thermal_conductivity_at_300_K_by_Slack's_formula_in_W/(m_K)": null}, "notes_on_the_results": {"notes": ["Sound, from the elastic constants by the DFT code's PBE+D3: in a polycrystal 4.11 km/s lengthwise and 2.17 in shear, from a bulk modulus of 71.5 GPa, a shear modulus of 31.8 GPa and a density of 6.72 g/cm³. Its acoustic impedance is 27.7 MRayl.", "The three waves' speeds in km/s are 4.20, 2.10 and 2.10 along a. Over all directions they range from 2.10 to 4.20.", "Debye temperature: 245 K, from a mean speed of 2.43 km/s, which is over the single crystal's directions and weights the slowest waves most.", "Cahill's model gives 0.51 W/(m K) at 300 K for the conductivity that its lattice would have as a glass, which is roughly the least that it could have.", "In PBE+D3 it is a metal, whose electrons carry and scatter heat, so Slack's estimate is left out."]}, "run_times": {"this_calculation": ["PBE+D3 relaxation in a fixed cell for the elastic constants, 2 runs (14 atoms, 9×9×9 k-mesh, 5 steps): 2.2 to 3.4 min each on 16 vCPUs."]}}